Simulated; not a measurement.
{"formula": "TbHo3S6", "space_group": "P2_1/m", "property": "point defect", "of": {"defect": "S vacancy", "site": ["S", "2e", 0.1122, 0.25, 0.9626]}, "method": {"name": "r²SCAN supercell at one k-point, searched from several starting structures in PBEsol, corrected for its size, and set against HSE06's band edges", "program": "VASP 6.6.1, with our DFT code for the band edges and the permittivity, and pydefect 0.10.1 for the correction", "known_error": "Seven anion vacancies' levels were 0.6 eV from measured ones on average; formation energies were 0.5 eV off for Schottky and Frenkel pairs, nearly all in halides, and a like calculation of neutral oxygen vacancies was 0.8 eV off."}, "notes": ["The remaining notes are on the crystal's structure and ground state.", "Tb and Ho are calculated as trivalent, with their 4f electrons held in the core, so those moments and levels are left out. Their PAW files are pslibrary's, regenerated with an added f projector that was set by agreement with VASP.", "The gap in r²SCAN is typically 20 to 30% too narrow, by our tests."], "caution": "Some of these results are doubtful; see the notes after them.", "values": {"host_band_gap_eV": 1.9, "stable_charges": [2, 1, 0], "further_charges_may_be_stable": true, "transition_levels": [{"charges": "+2/+1", "above_valence_band_eV": 1.75, "below_conduction_band_eV": 0.15, "kind": "shallow donor"}, {"charges": "+1/0", "above_valence_band_eV": 1.86, "below_conduction_band_eV": 0.04, "kind": "shallow donor"}], "formation_energy_with_fermi_level_at_valence_band_top_eV": {"+2": -1.93, "+1": -0.18, "0": 1.68}, "formation_energy_with_fermi_level_in_mid_gap_eV": -0.03, "growth_for_these_energies": {"favours_the_defect": "most", "chemical_potentials_from_elements_at_0_K_eV": {"S": -2.5}, "in_equilibrium_with": ["solid Ho₂S₃ (structure by analogy)", "solid Tb₂S₃ from the Materials Project", "solid Tb₄HoS₇ from Alexandria"]}, "opposite_growth": {"chemical_potentials_from_elements_at_0_K_eV": {"S": -0.04}, "in_equilibrium_with": ["solid Tb₂S₃ from the Materials Project", "solid TbS₂ from the Materials Project"], "adds_to_formation_energy_eV": 2.45}}, "structure": {"cell": {"a": 10.966, "b": 3.925, "c": 11.233, "beta": 108.77}, "sites": [["Tb", "2e", 0.0452, 0.25, 0.1913], ["Ho", "2e", 0.1611, 0.25, 0.5843], ["Ho", "2e", 0.4343, 0.25, 0.3317], ["Ho", "2e", 0.682, 0.25, 0.0032], ["S", "2e", 0.1122, 0.25, 0.9626], ["S", "2e", 0.3973, 0.25, 0.5623], ["S", "2e", 0.4774, 0.25, 0.1127], ["S", "2e", 0.7433, 0.25, 0.7757], ["S", "2e", 0.8077, 0.25, 0.2509], ["S", "2e", 0.9184, 0.25, 0.5975]], "relaxed_in": "r²SCAN", "starting_structure": "a calculated one from the Alexandria database"}, "ground_state": {"method": "r²SCAN", "program": "our DFT code", "energy_above_hull_meV_per_atom": 3, "magnetic_order_without_4f_moments": "none"}, "notes_on_the_results": {"notes": ["Charges from +2 to 0 were calculated, in a supercell of 60 atoms whose images lie 11.0 Å apart. There, at one mean-value k-point, away from Γ, VASP relaxed seven defect structures with PBEsol, and then, with r²SCAN, the best at each charge that the defect held. A relaxation stops, often at its first step in the second functional, once it is predicted to gain under 4 meV more in the first or 8 meV in the second, and that gain is counted. One that runs out of steps may have up to 50 meV left. The size correction (after Kumagai and Oba) uses a static permittivity of 14.6 to 17.7 by axis. Of three sites it is on the one that is lowest at a charge of +2, by 0.10 and 0.75 eV in PBEsol. Its other charges were started only there, and on another site its levels may differ. Of the six sites that S has, only three were calculated.", "Aligned by the mean electrostatic potential, HSE06's valence-band top lies 0.36 eV below r²SCAN's, and its conduction-band bottom 0.10 eV above r²SCAN's, whose gap is 1.44 eV with the supercell's settings. The 4f electrons of Tb and Ho are held in the core, so any band edge, level or trapping that they would bring is left out. Unless it is said below, a deep level stays put while those edges move, so its depth changes by that edge's shift.", "The level (+2/+1) is shallow: no deeper state of its electron was found by a search that began in PBEsol, and a hydrogen-like model with a calculated band mass of 0.72 free-electron masses binds it by roughly 0.15 eV. The level (+1/0) is shallow: no deeper state of its electron was found by a search that began in PBEsol, and a hydrogen-like model with a calculated band mass of 0.72 free-electron masses binds it by roughly 0.038 eV.", "At a charge of +2, its 3 nearest Tb (at first 2.81 to 2.89 Å away) move about 0.25 Å outwards, its 2 nearest Ho (at first 2.92 Å away) move about 0.25 Å outwards, and its 2 nearest S (at first 3.43 Å away) move about 0.2 Å inwards.", "These energies put the crystal 3 meV per atom above its competing phases of other formulas, which is within the functional's error, so it is taken as level with them, which narrows the chemical potentials' range or fixes them.", "No run was made at a negative charge, since the search stops where PBEsol shows no level of the defect's own for more electrons, so such a state isn't ruled out.", "With the Fermi level less than 0.96 eV above the valence-band top its energy is below zero, so it would form until it had pushed the Fermi level back."]}, "run_times": {"this_property": ["Our DFT code, r²SCAN single point (20 atoms, 24 k-points): 16 s on 4 vCPUs (Intel Xeon).", "Our DFT code, HSE06 single point (20 atoms, 48 k-points): 2.0 min on 32 vCPUs (Intel Xeon).", "Our DFT code, r²SCAN single point with band energies (20 atoms, 48 k-points, bands at 4 k-points): 31 s on 4 vCPUs (Intel Xeon).", "Our DFT code, r²SCAN DFPT Γ-point phonons, permittivity and Born charges with their ground state (20 atoms, 48 k-points, 336-point k-mesh for the field's response in a reduced basis): 26 min on 16 vCPUs (Intel Xeon).", "pydefect, finite-size charge corrections, 6 runs: 2 to 3 s each on 4 vCPUs (AMD EPYC), summing to 13 s.", "Its runs, timed or not, include those on the perfect crystal, and any on an element, but not those behind its hull of competing phases."]}}